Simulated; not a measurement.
{"series": "Responses to fields and strains: Hf0.5Zr0.5O2 with 2 Lu on cation sites and 1 anion vacancy, in a cell of 32 formula units, as a (111) film", "what_changes": "the strain", "about": "These values are gathered from the members' own records, and the series may have further members that aren't given here. A pair of members is compared in the methods that have both. The methods disagree on it if two put it in opposite orders, each by more than any stated margin, and it's otherwise too close to tell if one is within that margin. Signs are counted likewise. A percentage is null where the mean size is within the margin. Agreement between methods doesn't show that they're right.", "quantities": [{"quantity": "the polar phase's static permittivity normal to the film", "methods_and_checks": ["DFT, for one domain at 0 K, from structures that the learned potential PET-MAD proposed. Each functional has its own relaxations. Against measurements, the static permittivity of stress-free cells in r²SCAN+rVV10 had errors of −31 to +145% (8 values) in HfO2 and its alloys and −11 to +27% (6 values) in ZrO2 and its alloys."], "members": [{"member": "-2%", "r²SCAN+rVV10": 22.3, "r²SCAN": 23.0, "PBEsol": 23.6, "LDA": 22.3}, {"member": "0%", "r²SCAN+rVV10": 22.3, "r²SCAN": 22.9, "PBEsol": 23.6, "LDA": 22.3}, {"member": "2%", "r²SCAN+rVV10": 24.1, "r²SCAN": 25.0, "PBEsol": 25.6, "LDA": 24.4}], "agreement": {"margin": 0.2, "all methods": {"on_each_member's_sign": {"agree": 3, "disagree": 0}, "on_each_pair's_order": {"agree": 2, "disagree": 0, "too_close_to_tell": 1}}, "r²SCAN against r²SCAN+rVV10": {"on_each_member's_sign": {"agree": 3, "disagree": 0}, "on_each_pair's_order": {"agree": 2, "disagree": 0, "too_close_to_tell": 1}, "mean_difference": 0.733, "mean_absolute_difference_as_percent_of_the_mean_size": 3.2, "mean_absolute_difference_in_changes_between_members_as_percent_of_their_mean_size": 16.7}, "PBEsol against r²SCAN+rVV10": {"on_each_member's_sign": {"agree": 3, "disagree": 0}, "on_each_pair's_order": {"agree": 2, "disagree": 0, "too_close_to_tell": 1}, "mean_difference": 1.37, "mean_absolute_difference_as_percent_of_the_mean_size": 6.0, "mean_absolute_difference_in_changes_between_members_as_percent_of_their_mean_size": 11.1}, "LDA against r²SCAN+rVV10": {"on_each_member's_sign": {"agree": 3, "disagree": 0}, "on_each_pair's_order": {"agree": 2, "disagree": 0, "too_close_to_tell": 1}, "mean_difference": 0.1, "mean_absolute_difference_as_percent_of_the_mean_size": 0.4, "mean_absolute_difference_in_changes_between_members_as_percent_of_their_mean_size": 16.7}}}, {"quantity": "the polar phase's e33, in C/m²", "methods_and_checks": ["DFT, for one domain at 0 K, from structures that the learned potential PET-MAD proposed. Each functional has its own relaxations. Signs are for an axis along the polarisation, as counted from the fluorite structure. This quantity wasn't checked against measurements in HfO2 or ZrO2."], "members": [{"member": "-2%", "r²SCAN+rVV10": -1.73, "r²SCAN": -1.46, "PBEsol": -1.62, "LDA": -1.91}, {"member": "0%", "r²SCAN+rVV10": -1.27, "r²SCAN": -1.11, "PBEsol": -1.19, "LDA": -1.36}, {"member": "2%", "r²SCAN+rVV10": -1.22, "r²SCAN": -1.23, "PBEsol": -1.15, "LDA": -1.17}], "agreement": {"margin": 0.015, "all methods": {"on_each_member's_sign": {"agree": 3, "disagree": 0}, "on_each_pair's_order": {"agree": 2, "disagree": 1}}, "r²SCAN against r²SCAN+rVV10": {"on_each_member's_sign": {"agree": 3, "disagree": 0}, "on_each_pair's_order": {"agree": 2, "disagree": 1}, "mean_difference": 0.14, "mean_absolute_difference_as_percent_of_the_mean_size": 10.4, "mean_absolute_difference_in_changes_between_members_as_percent_of_their_mean_size": 54.9}, "PBEsol against r²SCAN+rVV10": {"on_each_member's_sign": {"agree": 3, "disagree": 0}, "on_each_pair's_order": {"agree": 3, "disagree": 0}, "mean_difference": 0.0867, "mean_absolute_difference_as_percent_of_the_mean_size": 6.2, "mean_absolute_difference_in_changes_between_members_as_percent_of_their_mean_size": 7.8}, "LDA against r²SCAN+rVV10": {"on_each_member's_sign": {"agree": 3, "disagree": 0}, "on_each_pair's_order": {"agree": 3, "disagree": 0}, "mean_difference": -0.0733, "mean_absolute_difference_as_percent_of_the_mean_size": 7.6, "mean_absolute_difference_in_changes_between_members_as_percent_of_their_mean_size": 45.1}}}, {"quantity": "the polar phase's d33 with its plane clamped, in pm/V", "methods_and_checks": ["DFT, for one domain at 0 K, from structures that the learned potential PET-MAD proposed. Each functional has its own relaxations. Signs are for an axis along the polarisation, as counted from the fluorite structure. This quantity wasn't checked against measurements in HfO2 or ZrO2."], "members": [{"member": "-2%", "r²SCAN+rVV10": -3.02, "r²SCAN": -3.16, "PBEsol": -2.94, "LDA": -2.66}, {"member": "0%", "r²SCAN+rVV10": -1.73, "r²SCAN": -1.83, "PBEsol": -1.61, "LDA": -1.33}, {"member": "2%", "r²SCAN+rVV10": 0.26, "r²SCAN": 0.21, "PBEsol": 0.58, "LDA": 1.02}], "agreement": {"margin": 0.05, "all methods": {"on_each_member's_sign": {"agree": 3, "disagree": 0}, "on_each_pair's_order": {"agree": 3, "disagree": 0}}, "r²SCAN against r²SCAN+rVV10": {"on_each_member's_sign": {"agree": 3, "disagree": 0}, "on_each_pair's_order": {"agree": 3, "disagree": 0}, "mean_difference": -0.0967, "mean_absolute_difference_as_percent_of_the_mean_size": 5.8, "mean_absolute_difference_in_changes_between_members_as_percent_of_their_mean_size": 2.7}, "PBEsol against r²SCAN+rVV10": {"on_each_member's_sign": {"agree": 3, "disagree": 0}, "on_each_pair's_order": {"agree": 3, "disagree": 0}, "mean_difference": 0.173, "mean_absolute_difference_as_percent_of_the_mean_size": 10.4, "mean_absolute_difference_in_changes_between_members_as_percent_of_their_mean_size": 7.3}, "LDA against r²SCAN+rVV10": {"on_each_member's_sign": {"agree": 3, "disagree": 0}, "on_each_pair's_order": {"agree": 3, "disagree": 0}, "mean_difference": 0.507, "mean_absolute_difference_as_percent_of_the_mean_size": 30.3, "mean_absolute_difference_in_changes_between_members_as_percent_of_their_mean_size": 12.2}}}, {"quantity": "the tetragonal phase's static permittivity normal to the film, with its fourfold axis at about 55° to the film's normal", "methods_and_checks": ["DFT, for one domain at 0 K, from structures that the learned potential PET-MAD proposed. Each functional has its own relaxations. Against measurements, the static permittivity of stress-free cells in r²SCAN+rVV10 had errors of −31 to +145% (8 values) in HfO2 and its alloys and −11 to +27% (6 values) in ZrO2 and its alloys."], "members": [{"member": "-2%", "note": "In r²SCAN+rVV10, r²SCAN and PBEsol the tetragonal cell has distorted with the cell's own period, and only 53 to 57% of the Hf and Zr that could have eight bonds keep them. That can halve its permittivity. The other methods are in a less distorted form.", "r²SCAN+rVV10": 36.6, "r²SCAN": 34.7, "PBEsol": 37.5, "LDA": 41.3}, {"member": "0%", "r²SCAN+rVV10": 45.7, "r²SCAN": 44.7, "PBEsol": 44.6, "LDA": 37.8}, {"member": "2%", "note": "In every method the tetragonal cell has distorted with the cell's own period, and only 34 to 42% of the Hf and Zr that could have eight bonds keep them. That can halve its permittivity.", "r²SCAN+rVV10": 25.1, "r²SCAN": 26.3, "PBEsol": 26.6, "LDA": 24.8}], "agreement": {"margin": 0.4, "all methods": {"on_each_member's_sign": {"agree": 3, "disagree": 0}, "on_each_pair's_order": {"agree": 2, "disagree": 1}}, "r²SCAN against r²SCAN+rVV10": {"on_each_member's_sign": {"agree": 3, "disagree": 0}, "on_each_pair's_order": {"agree": 3, "disagree": 0}, "mean_difference": -0.567, "mean_absolute_difference_as_percent_of_the_mean_size": 3.8, "mean_absolute_difference_in_changes_between_members_as_percent_of_their_mean_size": 15.0}, "PBEsol against r²SCAN+rVV10": {"on_each_member's_sign": {"agree": 3, "disagree": 0}, "on_each_pair's_order": {"agree": 3, "disagree": 0}, "mean_difference": 0.433, "mean_absolute_difference_as_percent_of_the_mean_size": 3.3, "mean_absolute_difference_in_changes_between_members_as_percent_of_their_mean_size": 12.6}, "LDA against r²SCAN+rVV10": {"on_each_member's_sign": {"agree": 3, "disagree": 0}, "on_each_pair's_order": {"agree": 2, "disagree": 1}, "mean_difference": -1.17, "mean_absolute_difference_as_percent_of_the_mean_size": 12.0, "mean_absolute_difference_in_changes_between_members_as_percent_of_their_mean_size": 61.2}}}]}